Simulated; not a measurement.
{"series": "surface segregation, as the cover changes (dopant: Ge; crystal: Si; face: (001)-2×1; strain: strained by −3.0% in its plane)", "what_changes": "the cover", "about": "These values are gathered from the members' own records, and the series may have further members that aren't given here. A pair of members is compared in the methods that have both. The methods disagree on it if two put it in opposite orders, each by more than any stated margin, and it's otherwise too close to tell if one is within that margin. Signs are counted likewise. A percentage is null where the mean size is within the margin. Agreement between methods doesn't show that they're right.", "quantities": [{"quantity": "the segregation energy from a deep layer to the lowest site in the outermost layer of the atoms that it replaces, with any cover left in place, in eV", "methods_and_checks": ["Plane-wave PAW DFT on slabs in the DFT code, with no zero-point terms. The structures were relaxed with r²SCAN+rVV10, and any other method is a single point on those. This sort of step missed our check against measurements. Against 6 measured segregation enthalpies on Si(001) and Ge(001), r²SCAN+rVV10 was off by 0.29 eV on average (53% of their mean size), and too low in 4. On the same structures the error was 0.30 eV (53%) in HSE06-D3(BJ), 0.26 eV (47%) in rev-vdW-DF2, 0.28 eV (51%) in RPBE. Of 9 differences over 0.3 eV between those cases, r²SCAN+rVV10 had the right sign in 8, and was off by 0.39 eV (72%) on average. The references are all one laboratory's, from growth that may not have reached equilibrium, and no compound was checked. RPBE has no dispersion term, so can put a state that dispersion binds, as it does a large adsorbed molecule, far too high. The methods' agreement is therefore also counted without it. "], "members": [{"member": "H", "r²SCAN+rVV10": 0.08, "HSE06-D3(BJ)": 0.07, "rev-vdW-DF2": 0.06, "RPBE": 0.05}, {"member": "none", "r²SCAN+rVV10": -0.37, "HSE06-D3(BJ)": -0.37, "rev-vdW-DF2": -0.45, "RPBE": -0.47}], "agreement": {"margin": 0.03, "all methods but RPBE": {"on_each_member's_sign": {"agree": 2, "disagree": 0}, "on_each_pair's_order": {"agree": 1, "disagree": 0}}, "all methods": {"on_each_member's_sign": {"agree": 2, "disagree": 0}, "on_each_pair's_order": {"agree": 1, "disagree": 0}}, "HSE06-D3(BJ) against r²SCAN+rVV10": {"on_each_member's_sign": {"agree": 2, "disagree": 0}, "on_each_pair's_order": {"agree": 1, "disagree": 0}, "mean_difference": -0.005, "mean_absolute_difference_as_percent_of_the_mean_size": 2.2, "mean_absolute_difference_in_changes_between_members_as_percent_of_their_mean_size": 2.2}, "rev-vdW-DF2 against r²SCAN+rVV10": {"on_each_member's_sign": {"agree": 2, "disagree": 0}, "on_each_pair's_order": {"agree": 1, "disagree": 0}, "mean_difference": -0.05, "mean_absolute_difference_as_percent_of_the_mean_size": 22.2, "mean_absolute_difference_in_changes_between_members_as_percent_of_their_mean_size": 13.3}, "RPBE against r²SCAN+rVV10": {"on_each_member's_sign": {"agree": 2, "disagree": 0}, "on_each_pair's_order": {"agree": 1, "disagree": 0}, "mean_difference": -0.065, "mean_absolute_difference_as_percent_of_the_mean_size": 28.9, "mean_absolute_difference_in_changes_between_members_as_percent_of_their_mean_size": 15.6}}}, {"quantity": "the segregation energy from a deep layer to the lowest site in the second outermost layer of the atoms that it replaces, with any cover left in place, in eV", "methods_and_checks": ["Plane-wave PAW DFT on slabs in the DFT code, with no zero-point terms. The structures were relaxed with r²SCAN+rVV10, and any other method is a single point on those. This sort of step missed our check against measurements. Against 6 measured segregation enthalpies on Si(001) and Ge(001), r²SCAN+rVV10 was off by 0.29 eV on average (53% of their mean size), and too low in 4. On the same structures the error was 0.30 eV (53%) in HSE06-D3(BJ), 0.26 eV (47%) in rev-vdW-DF2, 0.28 eV (51%) in RPBE. Of 9 differences over 0.3 eV between those cases, r²SCAN+rVV10 had the right sign in 8, and was off by 0.39 eV (72%) on average. The references are all one laboratory's, from growth that may not have reached equilibrium, and no compound was checked. RPBE has no dispersion term, so can put a state that dispersion binds, as it does a large adsorbed molecule, far too high. The methods' agreement is therefore also counted without it. "], "members": [{"member": "H", "r²SCAN+rVV10": -0.01, "HSE06-D3(BJ)": -0.01, "rev-vdW-DF2": -0.02, "RPBE": -0.02}, {"member": "none", "r²SCAN+rVV10": -0.01, "HSE06-D3(BJ)": -0.01, "rev-vdW-DF2": -0.04, "RPBE": -0.04}], "agreement": {"margin": 0.03, "all methods but RPBE": {"on_each_member's_sign": {"agree": 0, "disagree": 0, "too_close_to_tell": 2}, "on_each_pair's_order": {"agree": 0, "disagree": 0, "too_close_to_tell": 1}}, "all methods": {"on_each_member's_sign": {"agree": 0, "disagree": 0, "too_close_to_tell": 2}, "on_each_pair's_order": {"agree": 0, "disagree": 0, "too_close_to_tell": 1}}, "HSE06-D3(BJ) against r²SCAN+rVV10": {"on_each_member's_sign": {"agree": 0, "disagree": 0, "too_close_to_tell": 2}, "on_each_pair's_order": {"agree": 0, "disagree": 0, "too_close_to_tell": 1}, "mean_difference": 0.0, "mean_absolute_difference_as_percent_of_the_mean_size": null, "mean_absolute_difference_in_changes_between_members_as_percent_of_their_mean_size": null}, "rev-vdW-DF2 against r²SCAN+rVV10": {"on_each_member's_sign": {"agree": 0, "disagree": 0, "too_close_to_tell": 2}, "on_each_pair's_order": {"agree": 0, "disagree": 0, "too_close_to_tell": 1}, "mean_difference": -0.02, "mean_absolute_difference_as_percent_of_the_mean_size": null, "mean_absolute_difference_in_changes_between_members_as_percent_of_their_mean_size": null}, "RPBE against r²SCAN+rVV10": {"on_each_member's_sign": {"agree": 0, "disagree": 0, "too_close_to_tell": 2}, "on_each_pair's_order": {"agree": 0, "disagree": 0, "too_close_to_tell": 1}, "mean_difference": -0.02, "mean_absolute_difference_as_percent_of_the_mean_size": null, "mean_absolute_difference_in_changes_between_members_as_percent_of_their_mean_size": null}}}]}